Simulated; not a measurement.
{"step": "SiH3CH3* → CH3* + SiH3*", "covered_by": "C6H6*, 3 in the cell, or 1.7 a nm²", "abbreviations": {"C6H6": "benzene, C6H6"}, "face": "C54-TiSi₂(111)", "about": "Part of a network of reactions for the thermal atomic layer deposition of TiSi2 on itself. The slab was cut from the crystal at rev-vdW-DF2's lattice (a = 4.805, b = 8.267, c = 8.541 Å), and is 6.9 Å thick, with its lowest 42% of atoms held and Si outermost. In rev-vdW-DF2 it had the lowest surface energy of 26 endings of 9 low-index faces that aren't polar, each in its smallest cell, at chemical potentials midway between those of the film's equilibria with its two neighbouring solids. In rev-vdW-DF2's tests of this slab with Cl, CO and an adatom, a finer k-mesh than the energies' moved an energy of adsorption by up to 0.01 eV (1.1%), a wider cell (where the site was the same) by 0.006 eV (0.5%), and more held layers by 0.04 eV (3.5%), where the percentages are of those energies' mean size. The film is taken to be this form of the crystal, though it may grow in another, or be amorphous.", "method": "Plane-wave PAW DFT in our DFT code. rev-vdW-DF2 made the structures and vibrations, from starts that learned potentials proposed, and r²SCAN+rVV10, optB88-vdW and RPBE are single points on those structures. optB88-vdW is close kin to rev-vdW-DF2, so their agreement shows little. RPBE has no dispersion, so it binds large fragments too weakly, to the slab and to each other. A star marks what is adsorbed. Energies are electronic, with no zero-point energy unless they say so. PET-MAD ran with D3 dispersion. The slab is Ti32Si64, with its lowest 40 atoms held, in a cell of 1.82 nm² by 25 Å, with a dipole correction. Its k-mesh is 2×2 shifted for structures and 2×2 shifted for energies, which are extrapolated from a Gaussian smearing of 0.2 eV. Each energy had a search for lower electronic states. rev-vdW-DF2's also tested for a magnet, and the other methods have spin only where it found one. In a bond or a structure the slab's atoms are marked (s) and the layer's (l), and z is from the slab's highest atom under the layer alone. Atoms count as bonded within 1.22 times the sum of their covalent radii plus 0.1 Å, and hollows of different stacking aren't told apart. Wavenumbers are with the slab held still, so by the reduced mass the stretch of a bond to one of its atoms is too low, by up to about half where that atom is much the lighter. The layer is held still too, so the stretch of a heavy atom's bond to one of its light atoms can be several times too low. The layer's copies are spectators, and whatever the equation names is added to them. Every structure has that same count, which stay whole on the slab but are arranged anew, and its energy is taken against the layer alone, as its own search arranged it, which needn't be the lowest way. What is added can squeeze the spectators into the rest of a small cell, which can cost more than on a wide face at this coverage. Only a metal atom that is added, bare or in a complex, may bond to spectators, and not if one of its ligands is their like. Any other bond to one counts as another species, and so as another step. Whether such a layer would form, or last at a process's temperature, isn't tested here. Each reactant and product is at its lowest found, in a cell of its own with the whole layer. But SiH3CH3* was sought by landing the free molecule, so a lower form may lie behind a barrier. A path may pass through such a form, and the values still count from the given one.", "the_layer_alone_in_rev-vdW-DF2": {"copies_by_their_bonds": {"no bond to the slab": 3}}, "search": "The learned potential PET-MAD began 18 scans and 40 guesses with the bonds half made, tried tops in 112 further arrangements of the spectators, and refined the lowest. DFT tried 2 of its lowest paths, and a lower one may exist. Moves between sites, of the spectators too, are taken to be faster than the step.", "known_errors": ["Against 15 barriers of small molecules on Ru, Rh, Ir and NiAl, derived from measurements (three are those of functionals that match molecular beams, one of them RPBE), the mean absolute error was 0.41 eV (46% of the mean size) in rev-vdW-DF2, 0.50 (55%) in r²SCAN+rVV10, 0.35 (39%) in optB88-vdW and 0.16 (18%) in RPBE. On average rev-vdW-DF2 put the 7 from the gas 0.56 eV (77%) too low, the 5 splittings on the surface 0.29 eV (31%) too low and the 3 recombinations 0.28 eV (22%) too high. In rev-vdW-DF2, 29 differences between them of over 0.2 eV (0.87 on average) were 58% off, and 86% had the right sign. So rev-vdW-DF2 missed our pass mark (0.2 eV and 25%, with differences under 50% off and 85% right in sign). RPBE met it. Trends between faces are barely tested. No measured case had a halogen, a precursor or a large ligand, or was on Mo or a silicide.", "That check is of clean faces. Among spectators only two values were checked, water's binding among O on Ru and CO's barrier to burning among O on Rh (with 0.44 of a layer, against the measured 0.5), and the mean absolute error was 0.18 eV (20% of the mean size) in rev-vdW-DF2, 0.33 (37%) in r²SCAN+rVV10, 0.18 (21%) in optB88-vdW and 0.27 (30%) in RPBE. These are too few for a pass.", "A lower arrangement may exist. A fragment that is no step's reactant has seldom had such a start.", "Of 161 random states and tops on covered faces, a search twice as long from another seed found one lower by over 0.1 eV for 29 (18%), by 1.12 eV at most, and only a higher one for 25. It found one for 1 of the 2 that had none.", "In 14 random cases with no spin in the narrower cells, VASP's r²SCAN+rVV10 gave the saddles' heights over their two ends within 0.008 eV of this program's on average (1.0% of their mean size), and 0.04 eV at worst."], "outcome": "The top is a saddle that was converged on DFT's forces, with a negative curvature along its mode. DFT relaxations from its two sides gave the structures before and after it. Those could stop at 0.05 eV/Å, so either may be a shelf and no true minimum.", "top_above_the_reactants_eV": {"covered": {"rev-vdW-DF2": 0.82, "r²SCAN+rVV10": 0.85, "optB88-vdW": 0.83, "RPBE": 0.79, "range": "0.06 eV, 7% of their mean size (0.03 eV without RPBE)"}, "clean": {"rev-vdW-DF2": 0.81, "r²SCAN+rVV10": 0.81, "optB88-vdW": 0.89, "RPBE": 0.86}}, "top_above_the_free_molecule_eV": {"covered": {"rev-vdW-DF2": 0.33, "r²SCAN+rVV10": 0.36, "optB88-vdW": 0.38, "RPBE": 1.06, "range": "0.73 eV, 137% of their mean size (0.05 eV without RPBE)", "signs": "agree"}, "clean": {"rev-vdW-DF2": 0.38, "r²SCAN+rVV10": 0.36, "optB88-vdW": 0.47, "RPBE": 1.05}}, "top_above_the_products_eV": {"covered": {"rev-vdW-DF2": 0.74, "r²SCAN+rVV10": 0.78, "optB88-vdW": 0.75, "RPBE": 0.69, "range": "0.09 eV, 12% of their mean size (0.04 eV without RPBE)"}, "clean": {"rev-vdW-DF2": 0.74, "r²SCAN+rVV10": 0.78, "optB88-vdW": 0.76, "RPBE": 0.7}}, "reaction_energy_eV": {"covered": {"rev-vdW-DF2": 0.08, "r²SCAN+rVV10": 0.07, "optB88-vdW": 0.08, "RPBE": 0.1, "range": "0.03 eV, of values near zero (0.01 eV without RPBE)", "signs": "agree"}, "clean": {"rev-vdW-DF2": 0.06, "r²SCAN+rVV10": 0.03, "optB88-vdW": 0.14, "RPBE": 0.16}}, "rise_of_the_top_from_the_clean_face_eV": {"rev-vdW-DF2": -0.04, "r²SCAN+rVV10": 0.0, "optB88-vdW": -0.09, "RPBE": 0.01, "range": "0.10 eV, of values near zero (0.09 eV without RPBE)", "signs": "too near zero to tell"}, "rates": {"about": "By transition-state theory, at kT/h over the highest in free energy of the top and the two sides, with no tunnelling, diffusion or count of equivalent paths. Where two fragments meet, a constant is per site, and is to be multiplied by both coverages. The adsorbate's atoms vibrate harmonically on a rigid slab, with imaginary modes and those under 50 cm⁻¹ raised to that, which understates the entropy of what is loosely bound. They leave out the layer's own vibrations and the entropy of its arrangements.", "°C": [200, 300, 400], "forward": {"rev-vdW-DF2_zero_point_change_to_the_top_eV": 0.01, "rev-vdW-DF2_prefactor_over_the_top_at_300_°C_per_s": "1.7e+12", "log10_rate_constant_per_s": {"rev-vdW-DF2": [3.4, 4.9, 6.0], "r²SCAN+rVV10": [3.1, 4.7, 5.8], "optB88-vdW": [3.2, 4.8, 5.9], "RPBE": [3.7, 5.2, 6.2], "range": [0.6, 0.5, 0.4], "range_without_RPBE": [0.3, 0.2, 0.2]}}, "backward": {"rev-vdW-DF2_zero_point_change_to_the_top_eV": 0.0, "rev-vdW-DF2_prefactor_over_the_top_at_300_°C_per_s": "4.4e+12", "log10_rate_constant_per_s": {"rev-vdW-DF2": [4.7, 6.1, 7.1], "r²SCAN+rVV10": [4.3, 5.8, 6.8], "optB88-vdW": [4.6, 6.0, 7.0], "RPBE": [5.2, 6.5, 7.4], "range": [0.9, 0.7, 0.6], "range_without_RPBE": [0.4, 0.3, 0.3]}}, "from_the_gas": {"about": "Of an ideal gas that is trapped at every collision, and then either leaves or takes this step, on 15 sites a nm². It assumes a free way to where the path begins, which may be a ready hole in the layer, so the real chance may be orders of magnitude lower.", "collisions_per_site_and_s_at_10_Pa": [12000.0, 11000.0, 10000.0], "log10_chance_per_collision_if_the_way_in_is_free": {"rev-vdW-DF2": [-7.8, -7.0, -6.5], "r²SCAN+rVV10": [-8.0, -7.2, -6.7], "optB88-vdW": [-8.3, -7.5, -6.9], "RPBE": [-15.5, -13.4, -11.9], "range": [7.7, 6.4, 5.4], "range_without_RPBE": [0.5, 0.5, 0.4]}}}, "in_rev-vdW-DF2": {"apart": {"SiH3CH3*": "Si to 1 Si and 1 Ti; H to 1 Si and 1 Ti", "CH3*": "C to 1 Si", "SiH3*": "Si to 1 Si and 1 Ti; H to 1 Ti"}, "along_the_path": {"before": {"eV_against_the_top_on_the_structures_mesh": -0.75, "parting_C1–Si5_Å": 1.88, "bonded": "Si to 1 Ti; H to 1 Ti"}, "top": {"eV_against_the_top_on_the_structures_mesh": 0.0, "parting_C1–Si5_Å": 2.27, "bonded": "C to 1 Si; Si to 1 Si and 1 Ti; H to 1 Ti"}, "after": {"eV_against_the_top_on_the_structures_mesh": -0.5, "parting_C1–Si5_Å": 3.12, "bonded": "C to 1 Si; Si to 1 Si and 1 Ti; H to 1 Ti"}}, "at_the_top": {"bonds_to_the_slab_Å": {"C1–Si(s)": [2.2], "Si5–Si(s)": [2.34], "Si5–Ti(s)": [2.63], "H6–Ti(s)": [1.84]}, "own_bonds_Å": {"C1–H2": 1.1, "C1–H3": 1.1, "C1–H4": 1.1, "C1–Si5": 2.27, "Si5–H6": 1.67, "Si5–H7": 1.5, "Si5–H8": 1.5}, "bader_charge_e": -0.51, "bader_charges_e": {"C1": -0.6, "H2": 0.03, "H3": 0.04, "H4": 0.04, "Si5": 1.87, "H6": -0.59, "H7": -0.64, "H8": -0.64}, "work_function_eV": {"the_layer_alone": 4.35, "with_it": 4.25}, "wavenumbers_cm-1": "147i 74 104 154 202 326 361 444 485 646 688 777 822 869 1166 1182 1372 1391 1425 2113 2122 2910 2991 3047", "to_the_nearest_spectators_Å": ["H3–H(l) 2.66", "Si5–H(l) 3.35", "H7–H(l) 3.82"], "structure_Å": "C1 0.00 0.00 2.27; H2 0.49 0.19 3.25; H3 -0.14 -1.08 2.16; H4 -0.97 0.52 2.32; Si5 2.04 0.78 1.66; H6 3.41 1.15 0.79; H7 1.98 1.94 2.60; H8 2.62 -0.42 2.36; Si(s) 0.26 0.54 0.16; Ti(s) 2.60 1.28 -0.86; H(l) 1.50 -2.39 3.81; H(l) 4.26 2.48 3.51; H(l) 3.38 5.39 3.43"}}, "notes": ["SiH3CH3* is bound differently on the clean face (Si to 1 Ti; H to 1 Ti), so the two faces' values are of unlike states.", "Some of the clean face's values are from a cell of another width.", "In RPBE the reactant lies above the free molecule at this structure, so barriers and rates from that state mean little there."], "doubts": ["Some of these results are doubtful; see the notes after them."], "notes_on_the_results": {"doubts": ["In rev-vdW-DF2 1 of 5 starts of SiH3CH3* didn't stay as they were. The lowest of those became SiH2CH3* + H*, 0.01 eV below the given state, which may be short-lived."]}, "run_times": ["a search for a fragment's layers with the learned potential PET-MAD (192 atoms): 5,663 s on 16 vCPUs (AMD EPYC).", "anneals by molecular dynamics, and relaxations with a learned potential, and not DFT (132 atoms): 143 s on one shared H100.", "relaxations with a learned potential, and not DFT (132 atoms): 3 s on one shared H100.", "rev-vdW-DF2 relaxation of a slab in our DFT code, 4 runs (132 atoms): 192 to 464 s each on 16 vCPUs (AMD EPYC).", "rev-vdW-DF2 single point on a slab in our DFT code, with a search for lower electronic states, 3 runs (132 to 140 atoms): 32 to 359 s each on 16 vCPUs (AMD EPYC, Intel Xeon).", "a search for a fragment's poses with the learned potential PET-MAD (104 atoms): 264 s on 16 vCPUs (AMD EPYC).", "a search for a step's saddles with the learned potential PET-MAD, 2 runs (104 to 140 atoms): 2,331 to 3,357 s each on 16 vCPUs (AMD EPYC, Intel Xeon).", "a search for a fragment's poses among spectators with the learned potential PET-MAD (140 atoms): 451 s on 16 vCPUs (AMD EPYC).", "rev-vdW-DF2 search for a saddle and its ends in our DFT code, with the learned potential PET-MAD choosing the steps (140 atoms): 1,833 s on 16 vCPUs (Intel Xeon).", "r²SCAN+rVV10 single point on a slab in our DFT code, with a search for lower electronic states, 2 runs (132 to 140 atoms): 144 to 161 s each on 16 vCPUs (AMD EPYC).", "optB88-vdW single point on a slab in our DFT code, with a search for lower electronic states, 2 runs (132 to 140 atoms): 52 to 89 s each on 16 vCPUs (AMD EPYC, Intel Xeon).", "RPBE single point on a slab in our DFT code, with a search for lower electronic states, 2 runs (132 to 140 atoms): 48 to 50 s each on 16 vCPUs (AMD EPYC, Intel Xeon).", "rev-vdW-DF2 force constants of an adsorbate by finite differences in our DFT code, 2 runs (140 atoms): 499 to 574 s each on 16 vCPUs (AMD EPYC)."]}